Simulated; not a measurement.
{"material": "amorphous Ge₂₂In₁₄S₅₈Se₆", "family": "infrared chalcogenide glasses", "design": {"base": "S", "second": "Se", "second_percent": 6, "third": "Ge", "third_percent": 22, "fourth": "In", "fourth_percent": 14}, "nominal_atomic_percent": {"Ge": 22.0, "In": 14.0, "S": 58.0, "Se": 6.0}, "method": "A learned potential (a NEP) cooled 6 melts of about 100 atoms (starting temperature 1200 K) at 0.7 K/ps, under 0.3 GPa, and another, PET-MAD, annealed them. r²SCAN+rVV10 then relaxed each glass's atoms and volume at 0 K. The melts were cooled under a load, which was chosen to bring six trial glasses near their measured densities. So fast a quench leaves more disorder than a real glass has, and the composition may really crystallise or unmix. VASP then calculated the cells in r²SCAN+rVV10 at one k-point, without spin. A cell counts as relaxed if no force is over 0.15 eV/Å. A learned potential proposes how the ions follow a strain or a field, and directions in which it slides are pinned. That can leave one cell's modulus a fifth too high. The moduli are Voigt's averages, an upper bound. Neighbours are counted within 0.4 Å of the sum of their covalent radii but not across four-membered rings, and their means are over the atoms. The mean bond length averages each kind of bond's median. The formation energy is from the elements' crystals and molecules, whose runs had their own cutoff and k-meshes, with no correction. The electrons' responses are plain r²SCAN's. The spectrum is of independent electrons on a finer mesh, with the empty bands raised by HSE06's shift. Tauc's line is fitted where α is 100,000 to 400,000 per cm. The index is at 1550 nm, from that spectrum alone. The index leaves out the defects' absorption, below the Tauc gap or under 0.25 eV in r²SCAN. A nearly gapless cell's index can be a fifth from the others'.", "check_against_measurements": {"summary": "Against measurements on chalcogenide films and glasses, this method's mean error, and its root-mean-square error in a change, were: density 3% low and 4% (32 cases, and 1 with no value); Young's modulus 14% low and 20% (32 cases); index 7% high and 11% (18 cases); dielectric constant κ 4% high and 24% (8 cases, and 2 with no value); Tauc gap 22% low and 29% (27 cases). Over amorphous materials of all sorts, they were 1% high and 2% for 50 bond lengths, and 1% high and 13% for 53 coordination numbers. Between like materials the Tauc gap did no better than predicting no change. There were too few cases to judge dielectric constant κ. No formation energy or thermal conductivity was compared.", "properties": {"density": {"bar": "met", "least_change_taken_as_resolved": "10%"}, "Young's modulus": {"bar": "missed, with an error in a change of 20%, against a bar of 13% and 44% for predicting no change", "least_change_taken_as_resolved": "22%"}, "refractive index": {"bar": "missed, with an error in a change of 11%, against a bar of 3.5% and 22% for predicting no change", "least_change_taken_as_resolved": "13%"}, "mean bond length": {"bar": "missed, with an error in a change of 2.7% among films, against a bar of 2% and 22% for predicting no change", "least_change_taken_as_resolved": "4%"}, "mean coordination number": {"bar": "missed, with an error in a change of 13% (15% among films), against a bar of 10% and 69% for predicting no change", "least_change_taken_as_resolved": "17%"}}, "failed": {"Tauc gap, between like materials": "an error in a change of 29%, against a bar of 9% and 24% for predicting no change"}}, "remarks": ["Tauc's line is fitted to the cells' mean r²SCAN spectrum of independent electrons, raised by that much, where α is 100,000 to 400,000 cm⁻¹."], "density_g_per_cm3": {"mean": 3.519, "standard_error": 0.031, "cells": 6}, "youngs_modulus_gpa": {"mean": 26.994, "standard_error": 1.347, "cells": 6}, "refractive_index": {"mean": 2.271, "standard_error": 0.02, "cells": 4}, "static_dielectric_constant": {"mean": 10.379, "standard_error": 0.202, "cells": 4}, "tauc_gap_ev": {"mean": 2.281, "standard_error": 0.026, "cells": 4}, "mean_coordination": {"mean": 2.937, "standard_error": 0.016, "cells": 6}, "mean_bond_length_angstrom": {"mean": 2.376, "standard_error": 0.004, "cells": 6}, "formation_energy_ev_per_atom": {"mean": -0.384, "standard_error": 0.004, "cells": 6}, "reuss_lower_bound_on_youngs_modulus_gpa": 23.865, "neighbours": {"Ge": {"S": {"number": 3.538, "median_distance_angstrom": 2.236}, "Se": {"number": 0.371, "median_distance_angstrom": 2.381}}, "In": {"S": {"number": 3.881, "median_distance_angstrom": 2.539}, "Se": {"number": 0.429, "median_distance_angstrom": 2.71}}, "S": {"Ge": {"number": 1.342, "median_distance_angstrom": 2.236}, "In": {"number": 0.937, "median_distance_angstrom": 2.539}}, "Se": {"Ge": {"number": 1.361, "median_distance_angstrom": 2.381}, "In": {"number": 1.0, "median_distance_angstrom": 2.71}, "S": {"number": 0.028, "median_distance_angstrom": 2.23}}}, "spectrum": {"note": "Near and below the gap it includes the defect states that so fast a quench leaves.", "photon_energy_ev": [1.3, 1.8, 2.3, 2.8, 3.3, 3.8, 4.3, 4.8, 5.3], "epsilon_2": [0.0, 0.01, 0.2, 0.836, 1.977, 3.504, 4.614, 5.437, 6.023]}, "notes_on_the_results": {"remarks": ["HSE06's highest filled and lowest empty levels at Γ, which may be a defect's, lie 1.78, 1.75, 2.28, 1.94 eV apart in the cells. It puts the six levels on each side of the gap 0.64 eV further apart, on average, than r²SCAN does.", "The cells' own indices are 2.276, 2.288, 2.212, 2.307, and those cells' mean density is 3.484 g/cm³."]}, "run_times": ["melt and quench on a learned NEP in LAMMPS, and an anneal on PET-MAD-S 1.6, 6 runs (100 atoms): 840 to 1,149 s each on 4 vCPUs (Intel Xeon).", "r²SCAN+rVV10 relaxation in VASP, 6 runs (100 atoms): 247 to 1,306 s each on 16 vCPUs (AMD EPYC, Intel Xeon).", "r²SCAN response to a field in VASP, 4 runs (100 atoms): 1,558 to 1,965 s each on 16 vCPUs (AMD EPYC, Intel Xeon).", "r²SCAN+rVV10 force constants in VASP, 4 runs (100 atoms): 613 to 1,345 s each on 16 vCPUs (AMD EPYC, Intel Xeon).", "r²SCAN+rVV10 elastic constants in VASP, 6 runs (100 atoms): 723 to 2,601 s each on 16 vCPUs (AMD EPYC, Intel Xeon).", "HSE06 levels in VASP, 4 runs (100 atoms): 135 to 199 s each on 16 vCPUs (AMD EPYC, Intel Xeon).", "r²SCAN optical spectrum in VASP, 4 runs (100 atoms): 412 to 691 s each on 16 vCPUs (AMD EPYC, Intel Xeon)."]}